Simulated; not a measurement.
{"formula": "Ba3In2O6", "space_group": "I4/mmm", "property": "surface energy and band edges", "of": {"face": "(1 0 3)", "terminations": ["2 O, with In at 0.21 Å and Ba at 0.91 Å beneath it as cut", "O, with Ba at 1.29 Å beneath it as cut"]}, "method": {"name": "r²SCAN on a slab", "program": "dft"}, "notes": ["The cut isn't flat, but goes round some atoms.", "The cut breaks 19.0 Ba–O (2.78 to 3.00 Å) and 5.7 In–O (2.08 to 2.14 Å) bonds per nm², for the two new faces together.", "The slab's two sides differ, so its energy and stress are their means, and any pair of numbers is in the order of the terminations.", "The slab is bare and stoichiometric. A learned potential (PET-OMat) chose its cut and starting positions, from which r²SCAN relaxed it, with its middle held.", "The remaining notes are on the crystal's structure and ground state.", "The gap of an oxide of Zn, Cd, In or tetravalent Sn in r²SCAN is often half the real one."], "caution": "Some of these results are doubtful; see the notes after them.", "values": {"mean_surface_energy_J_per_m2": null, "ionisation_energy_eV": null, "electron_affinity_eV": null}, "structure": {"cell": {"a": 4.203, "c": 21.652}, "sites": [["Ba", "2a", 0, 0, 0], ["Ba", "4e", 0, 0, 0.1831], ["In", "4e", 0, 0, 0.3977], ["O", "4e", 0, 0, 0.3016], ["O", "8g", 0, 0.5, 0.084]], "relaxed_in": "r²SCAN", "starting_structure": "a measured one from the Crystallography Open Database", "slab": {"atoms": 55, "thickness_A": 18.2, "surface_cell": {"a": 4.2, "b": 12.7, "gamma": 99.5}}}, "ground_state": {"method": "r²SCAN", "program": "dft", "energy_above_hull_meV_per_atom": 0, "magnetic_order": "none"}, "notes_on_the_results": {"notes": ["More than 3.5 Å below the face, neighbouring atoms move 0.5 Å against each other as the slab relaxes, so it may no longer be a piece of this crystal. So its figures are unreliable, and none is given as a value."], "on_the_method": {"known_error": "None applies, since it gives no value."}}, "run_times": {"this_property": ["The learned potential PET-OMat, screening and relaxations of candidate slabs, 3 runs (at most 128 atoms): from 42 s (1 face) to 3.3 min (13 faces) on 16 vCPUs (Intel Xeon), summing to 5.0 min.", "r²SCAN relaxation in a fixed cell, 2 runs (16 k-points, cell with vacuum): 18 s (11 atoms, 3 steps) and 34 s (22 atoms, 2 steps) on 4 vCPUs (Intel Xeon).", "r²SCAN relaxation in a fixed cell, 6 runs (cell with vacuum): from 90 s (55 atoms, 8 k-points, 5 steps) to 21 min (55 atoms, 12 k-points, 11 steps) on 16 vCPUs, summing to 33 min.", "r²SCAN single point, 9 runs: from 5 s (11 atoms, 9 k-points, cell with vacuum) to 1.7 min (33 atoms, 8 k-points, cell with vacuum) on 4 vCPUs (Intel Xeon), summing to 5.3 min.", "r²SCAN single point, 9 runs: from 22 s (33 atoms, 21 k-points, cell with vacuum) to 12 min (55 atoms, 65 k-points, cell with vacuum) on 16 vCPUs, summing to 20 min.", "r²SCAN single point with band energies, 4 runs (cell with vacuum): from 7 s (22 atoms, 25 k-points, bands at 23 k-points) to 8.1 min (55 atoms, 21 k-points, bands at 26 k-points) on 16 vCPUs, summing to 12 min.", "r²SCAN single point with band energies, 2 runs (11 atoms, bands at 1 k-point): 5 s (49 k-points) and 8 s (147 k-points) on 4 vCPUs (Intel Xeon).", "HSE06 single point with band energies (11 atoms, 147 k-points, bands at 2 k-points): 93 s on 16 vCPUs (Intel Xeon).", "HSE06 single point, 3 runs (cell with vacuum): from 34 s (11 atoms, 9 k-points) to 28 min (33 atoms, 8 k-points) on 16 vCPUs, summing to 47 min.", "Together these used 32 vCPU-hours.", "These runs were for 4 cuts of its faces together."]}}